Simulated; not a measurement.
{"series": "Rh(CH3C(O)CHC(CH2)O)(acac)* (acac is acetylacetonate, C5H7O2), on the clean faces of conductors", "what_changes": "the face", "about": "These values are gathered from the members' own records, and the series may have further members that aren't given here. A pair of members is compared in the methods that have both. The methods disagree on it if two put it in opposite orders, each by more than any stated margin, and it's otherwise too close to tell if one is within that margin. Signs are counted likewise. A percentage is null where the mean size is within the margin. Agreement between methods doesn't show that they're right.", "quantities": [{"quantity": "the energy of Rh(solid) + 10 CH4(g) + 4 H2O(g) → Rh(CH3C(O)CHC(CH2)O)(acac)* + 17.5 H2(g), in eV", "methods_and_checks": ["Plane-wave PAW DFT. rev-vdW-DF2 made the structures and vibrations, from starts that learned potentials proposed, and r²SCAN+rVV10, optB88-vdW and RPBE are single points on those structures. optB88-vdW is close kin to rev-vdW-DF2, so their agreement shows little, and RPBE has no dispersion, so it binds large fragments too weakly. A star marks what is adsorbed. Each fragment is alone in its cell on a clean face, where a film that grows is crowded and rough. Energies are electronic, with no zero-point energy unless they say so. Against 9 binding energies of H, O and small molecules on Ru, Rh and Ir, derived from measurements, the mean absolute error was 0.33 eV (29% of the mean size) in rev-vdW-DF2, 0.49 (43%) in r²SCAN+rVV10, 0.33 (29%) in optB88-vdW and 0.29 (25%) in RPBE. In rev-vdW-DF2, all of them were too strong. RPBE's error is mostly that of NH₃ and two alkanes, which it binds too weakly or not at all. In rev-vdW-DF2, 7 differences between them of over 0.2 eV (0.61 on average) were 25% off, and 100% had the right sign. So rev-vdW-DF2 missed our pass mark (0.2 eV and 25%, with differences under 50% off and 85% right in sign). Trends between faces are barely tested. No measured case had a halogen, a precursor or a large ligand, or was on Mo or a compound. In all 26 whole reactions that were checked against tabulated enthalpies (of metal halides, carbonyls and RuO₄), all four methods put the way from the gaseous precursor to the film too far uphill, by a mean 1.6 to 1.9 eV a molecule (47% to 57% of the mean size). Their spread doesn't show this error, and how it's shared among the steps is unknown."], "members": [{"member": "MnP-type RhSi(011)", "rev-vdW-DF2": 8.51, "r²SCAN+rVV10": 9.42, "optB88-vdW": 8.02, "RPBE": 12.86}, {"member": "Rh(100)", "rev-vdW-DF2": 8.51, "r²SCAN+rVV10": 9.06, "optB88-vdW": 8.12, "RPBE": 13.55}, {"member": "Rh(111)", "rev-vdW-DF2": 8.95, "r²SCAN+rVV10": 9.51, "optB88-vdW": 8.58, "RPBE": 14.21}, {"member": "Rh(211)", "rev-vdW-DF2": 8.16, "r²SCAN+rVV10": 8.8, "optB88-vdW": 7.82, "RPBE": 12.9}], "agreement": {"margin": 0.05, "all methods but RPBE": {"on_each_member's_sign": {"agree": 4, "disagree": 0}, "on_each_pair's_order": {"agree": 5, "disagree": 1}}, "all methods": {"on_each_member's_sign": {"agree": 4, "disagree": 0}, "on_each_pair's_order": {"agree": 4, "disagree": 1, "too_close_to_tell": 1}}, "r²SCAN+rVV10 against rev-vdW-DF2": {"on_each_member's_sign": {"agree": 4, "disagree": 0}, "on_each_pair's_order": {"agree": 5, "disagree": 0, "too_close_to_tell": 1}, "mean_difference": 0.665, "mean_absolute_difference_as_percent_of_the_mean_size": 7.8, "mean_absolute_difference_in_changes_between_members_as_percent_of_their_mean_size": 48.9}, "optB88-vdW against rev-vdW-DF2": {"on_each_member's_sign": {"agree": 4, "disagree": 0}, "on_each_pair's_order": {"agree": 5, "disagree": 0, "too_close_to_tell": 1}, "mean_difference": -0.397, "mean_absolute_difference_as_percent_of_the_mean_size": 4.7, "mean_absolute_difference_in_changes_between_members_as_percent_of_their_mean_size": 19.8}, "RPBE against rev-vdW-DF2": {"on_each_member's_sign": {"agree": 4, "disagree": 0}, "on_each_pair's_order": {"agree": 4, "disagree": 0, "too_close_to_tell": 2}, "mean_difference": 4.85, "mean_absolute_difference_as_percent_of_the_mean_size": 56.8, "mean_absolute_difference_in_changes_between_members_as_percent_of_their_mean_size": 127.8}}}]}